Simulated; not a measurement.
{"film": "amorphous ZnSnO₃", "guest": "Tl", "method": "Plane-wave PAW DFT in our DFT code, at Γ, in fixed periodic cells with one added atom of the guest. Many starts were proposed by a learned potential, and r²SCAN found every structure here, with a cutoff of 330 eV, coarse grids and a held total spin. Energies are single points at those structures, with a free spin and the program's search for lower electronic states, in r²SCAN, r²SCAN+rVV10 and PBEsol at 570 eV, and in HSE06 and DD-PBE0 at 510 eV. (The cutoffs are smooth, and the program's warnings quote their upper ends, 10% higher.) Another method may prefer another site, spin or path than r²SCAN's. DD-PBE0 is PBE0 with 1/ε∞ of exact exchange, here 0.24. A full shell with a wide gap was tested for a magnetic state only in r²SCAN. There is no spin–orbit coupling, and no thermal or zero-point term. A cell's highest filled and lowest empty Kohn–Sham levels are given where they lie at the guest, shifted for its images, which can put them outside the gap.", "cells": "The film is modelled by 6 periodic cells, with no surface, which were chosen from 8 for a low energy and a wide gap. First the learned potential PET-MAD-S 1.6 quenched them from the melt at a median rate of about 60 K/ps, with springs to keep hot anions from pairing. r²SCAN, in an earlier build of our DFT code, then aged each by keeping whichever of over 100 local disturbances lowered it, and r²SCAN+rVV10 relaxed it to zero stress. This record uses 2 of them.", "check_against_measurements": "We found no measured energy of solution or charge level to check these against. Ten ions' bonds in silica, two silicate glasses and As₂Se₃ were a mean of 3.7% from those in X-ray absorption, and mostly too long, which missed our mark of 3%. The measured ions have compensating charges nearby, which these lack, and six are in a glass of another composition.", "known_errors": "Cells scatter by a median 0.14 eV, and in 10 trials another seed's first search moved the stablest energy by a mean of 0.15 eV (each about 6% of a typical one), and at worst by 0.65 eV. In cells four times as large, 9 energies at charge +1 moved by a mean of 0.02 eV (about 1%), 16 at +2 by 0.10 eV (2%), and 10 at higher charges by 0.25 eV (5%), and at worst by 0.53 eV. About a tenth of charged sites have a potential that is centred away from the guest, and can be further off. VASP's r²SCAN, at the same structures, differed from 21 energies of solution by a mean of 0.04 eV (1.5%). A search twice as hard found a site over 0.1 eV lower for 16 of 81 charges, and ended that much higher for 3. Real films have rarer and deeper sites, and other defects, than a few small cells do, and their density may differ.", "film_alone": {"atoms_in_a_cell": {"O": 63, "Sn": 21, "Zn": 21}, "density_g_per_cm3": 6.42, "r²SCAN_permittivity_at_Γ_as_a_median_of_three_cells": {"static": 15.03, "optical": 4.12}, "gap_at_Γ_eV": {"r²SCAN": 1.27, "r²SCAN+rVV10": 1.23, "PBEsol": 0.72, "HSE06": 2.41, "DD-PBE0": 3.04}}, "definitions": "An energy of solution is that of moving one atom from its own crystal (hcp Tl, relaxed in each semilocal method on a dense mesh), or from the vacuum, to the lowest site found in a cell. Any electrons go to or from the middle of that method's gap. A real contact sets another Fermi level, and each eV higher adds the charge × 1 eV, so a negative energy needn't mean that the metal dissolves. A charge is the whole cell's, and needn't be the guest's oxidation state. Its images are corrected by Kumagai and Oba's scheme. Charges from 0 to +3 were tried. A learned potential relaxed over 100 starts in a cell, in its voids and its bonds, and at each charge r²SCAN relaxed the lowest few and some others. The guest replaces no atom, so a slow reaction with the film could end lower. A charge has values only if r²SCAN leaves no loose electron, hole or spin in the film in at least half of the cells, though the film's own bonds may take up or give a pair of electrons. A level under 0 or over the gap lies in a band. Two of the film's atoms count as bonded up to 0.33 Å over their covalent radii's sum, unless both are Si, Ge, B or P and they share two or more N, O or C neighbours. A bond is listed as broken or made only if their distance also changes by over 0.5 Å, and a metal's contacts with metals, Si or Ge aren't listed.", "references'_moments_μB": {"the_free_atom": 1.0}, "doubts": ["Some of these results are doubtful; see the notes after them."], "notes_on_the_results": {"doubts": ["The search found the cell lower at mid-gap at charge +2, which has no value.", "At charge +1 in cell 1, the charge may only just stay at the guest, as it didn't in the search's first look, which can have been at another site.", "At charge +1 in cell 2, in r²SCAN, r²SCAN+rVV10, PBEsol, HSE06 and DD-PBE0, an electron lies in the film, away from the guest.", "At charge +1 in cell 2, the program questions the state or energy in HSE06 and DD-PBE0 (gap_may_close)."]}, "run_times": ["the guest's starting places, by geometry alone, 2 runs: 6 to 7 s each on 4 vCPUs (AMD EPYC 9755).", "relaxations with a learned potential, and not DFT, 16 runs (106 atoms): 3 to 18 s each on one shared H100.", "relaxations at each charge, in r²SCAN at the searches' cutoff, in our DFT code, 2 runs (106 atoms): 39 to 74 s each on one H100.", "relaxations at each charge, in r²SCAN at the searches' cutoff, in our DFT code, 2 runs (106 atoms): 51 to 67 s each on 4 vCPUs (AMD EPYC 9755).", "single points in r²SCAN, then r²SCAN+rVV10, then PBEsol, with the search for lower states, in our DFT code, 6 runs (105 to 106 atoms): 123 to 242 s each on 8 vCPUs (AMD EPYC, AMD EPYC 9755).", "single points in HSE06, then DD-PBE0, with the search for lower states, in our DFT code, 2 runs (105 atoms): 32 to 37 s each on one H200.", "relaxations of the film with the guest taken out, in r²SCAN at the searches' cutoff, in our DFT code, 2 runs (105 atoms): 239 to 522 s each on 4 vCPUs (AMD EPYC 9755).", "single points in r²SCAN, with the search for lower states, in our DFT code, 2 runs (105 atoms): 66 to 172 s each on 8 vCPUs (AMD EPYC 9755).", "single points in HSE06, then DD-PBE0, with the search for lower states, in our DFT code, 4 runs (106 atoms): 28 to 30 s each on one H100.", "the free atom in r²SCAN, in our DFT code (1 atoms): 1,729 s on 8 vCPUs (Intel Xeon).", "the free atom in r²SCAN+rVV10, in our DFT code (1 atoms): 663 s on 8 vCPUs (AMD EPYC).", "the free atom in PBEsol, in our DFT code (1 atoms): 1,357 s on 8 vCPUs (Intel Xeon).", "the free atom in HSE06, in our DFT code (1 atoms): 475 s on 8 vCPUs (Intel Xeon).", "the free atom in DD-PBE0, in our DFT code (1 atoms): 341 s on 8 vCPUs (AMD EPYC).", "the guest's own crystal, relaxed in r²SCAN, in our DFT code (2 atoms): 27 s on 8 vCPUs (AMD EPYC).", "the guest's own crystal, relaxed in r²SCAN+rVV10, in our DFT code (2 atoms): 35 s on 8 vCPUs (Intel Xeon).", "the guest's own crystal, relaxed in PBEsol, in our DFT code (2 atoms): 21 s on 8 vCPUs (Intel Xeon)."]}